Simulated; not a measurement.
{"formula": "SrCu2Ga2", "space_group": "I4/mmm", "property": "orbital make-up of the electronic states", "method": {"name": "r²SCAN, with Löwdin's projections of the states", "program": "our DFT code", "known_error": "In our tests on 61 crystals, our DFT code and VASP agreed within 0.05 eV on a centre and 1 point on a share nine times in ten, but another choice of orbitals often changes a share by 10 to 60% of itself, and typically moves a centre by 0.1 eV, or by 0.3 for an early metal's d and 0.7 for a metal's p."}, "notes": ["Our DFT code projects the states on free atoms' orbitals, made orthogonal by Löwdin's method, and our own script averages over energy, so counts and shares are approximate.", "A shell's centre is the mean energy of the middle 80% of its filled states, over all its element's atoms, and its marks are the means around their 10% and 90% points. Its count includes its share of the bonds, so a formally empty shell has one too.", "Energies are from the Fermi level, and states are counted down to −12 eV, or −17 for Ga 4s and Ga 4p. A shell may have gaps between its marks, so its centre is a mean and needn't be a level. Weight in a distant band can pull a mark far out, and the centre too.", "Densities of states are of both spins, and are converged to about 5%, except beside narrow peaks and in dips. Those at the Fermi level are averaged over about 0.1 eV, so beside a steep edge they take in its tail.", "The rest of the states lies in shells that aren't named, such as most elements' outer s, or in no orbital, as between the atoms. Most metals' empty p shells aren't projected on, so their neighbours' counts and shares take in part of that weight.", "The empty d shell of Sr is projected on for the shares, and not for the counts.", "The d shell of Sr is wide enough to take in part of the neighbours' states, so its weight at the Fermi level can be too high."], "caution": "The crystal's structure or ground state is in some doubt; see the notes after the results.", "structure": {"cell": {"a": 4.22, "c": 10.569}, "sites": [["Sr", "2a", 0, 0, 0], ["Cu", "4e", 0, 0, 0.3768], ["Ga", "4d", 0, 0.5, 0.25]], "relaxed_in": "r²SCAN", "starting_structure": "a calculated one from the Alexandria database"}, "values": {"filled_shells": {"Cu 3d": {"electrons_per_atom": 9.7, "centre_eV": -3.16, "lower_mark_eV": -3.8, "upper_mark_eV": -2.4}, "Ga 4s": {"electrons_per_atom": 1.4, "centre_eV": -6.1, "lower_mark_eV": -9.0, "upper_mark_eV": -1.5}, "Ga 4p": {"electrons_per_atom": 2.5, "centre_eV": -2.77, "lower_mark_eV": -7.0, "upper_mark_eV": -0.4}}, "states_at_the_fermi_level_per_eV_per_atom": 0.44, "mean_states_per_eV_per_atom_in_ranges_from_the_fermi_level": {"−1.5 to 0 eV": 0.47, "−0.3 to 0 eV": 0.46, "0 to 0.3 eV": 0.42, "0 to 1.5 eV": 0.37}, "shares_at_the_fermi_level_percent": {"Ga 4p": 46, "Sr 4d": 25, "Cu 3d": 10, "Ga 4s": 5, "the rest": 14}, "states_at_the_fermi_level_per_eV_per_atom_of_its_element": {"Sr 4d": 0.55, "Cu 3d": 0.11, "Ga 4s": 0.054, "Ga 4p": 0.51}}, "ground_state": {"method": "r²SCAN", "program": "our DFT code", "energy_above_hull_meV_per_atom": 87, "magnetic_order": "none"}, "notes_on_the_results": {"notes": ["Within 1.5 eV of the Fermi level the density of states, per eV and atom and averaged over about 0.1 eV, is highest (0.53) at −0.65 eV. Within 1.5 eV of the Fermi level it is lowest (0.30) at +1.30 eV.", "The remaining notes are on the crystal's structure and ground state.", "Another structure of this formula, one built by analogy with a form of SrAu₂Ga₂, in space group P4/nmm, lies 35 meV per atom below the crystal."]}, "run_times": {"this_property": ["Our DFT code, r²SCAN single point with density of states, 2 runs (5 atoms, 9×9×9 k-mesh, 17×17×17 k-mesh for the density of states): 54 to 59 s each on 4 vCPUs (Intel Xeon).", "Of these, the runs added for the analysis of the shells (methods run: r²SCAN) used 3.6 vCPU-minutes.", "Of these, the runs added for the analysis of the Fermi level (methods run: r²SCAN) used 3.9 vCPU-minutes.", "A calculation may also rest on runs that weren't added for it."]}}